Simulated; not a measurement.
{"formula": "LiTl2AlCl6", "space_group": "Fm-3m", "property": "band gap", "method": {"name": "HSE06, without phonons or spin–orbit coupling, but for the values that name the coupling", "program": "dft", "known_error": "In our tests on ten halides of Tl or Pb, HSE06 without spin–orbit coupling missed the measured gap by 0.3 eV on average, either way."}, "notes": ["The change that spin–orbit coupling makes to the gap is from HSE06 made self-consistent with it.", "In our tests on five halides of Tl or Pb, HSE06's gap with the coupling was 0.4 to 1.0 eV narrower than the measured one."], "values": {"band_gap_eV": 5.24, "gap_type": "direct", "valence_top_at": "X", "conduction_bottom_at": "X", "least_direct_gap_eV": 5.24, "band_gap_with_spin_orbit_eV": 4.95, "least_direct_gap_with_spin_orbit_eV": 4.95}, "structure": {"cell": {"a": 9.791}, "sites": [["Li", "4a", 0, 0, 0], ["Tl", "8c", 0.25, 0.25, 0.25], ["Al", "4b", 0.5, 0.5, 0.5], ["Cl", "24e", 0.2619, 0, 0]], "relaxed_in": "r²SCAN", "starting_structure": "a calculated one from the Open Quantum Materials Database"}, "ground_state": {"method": "r²SCAN", "program": "dft", "energy_above_hull_meV_per_atom": 27, "band_gap_eV": 4.71, "band_gap_with_spin_orbit_eV": 4.38, "magnetic_order": "none"}, "run_times": {"this_property": ["HSE06 single point with band energies (10 atoms, 3×3×3 k-mesh, bands at 3 k-points): 8 s on 16 vCPUs (Intel Xeon).", "HSE06 single point (10 atoms, 16 k-points): 5 s on 16 vCPUs (Intel Xeon).", "HSE06+SOC single point (10 atoms, 16 k-points): 19 s on 16 vCPUs (Intel Xeon).", "Together these used 8.5 vCPU-minutes."]}}